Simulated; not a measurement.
{"conductor": "Cu (fcc)", "boundary": "Σ9 (114)[1-10] symmetric tilt boundary", "disorientation_deg": 38.9, "series": ["The resistance of grain boundaries in Cu (fcc): symmetric tilt about [1-10]", "The resistance of grain boundaries in Cu (fcc): the misorientation of the (114) twin, on other planes through [1-10]", "The resistance of the Σ9 (114)[1-10] symmetric tilt boundary in cubic conductors"], "method": "Landauer transmission at zero bias between two semi-infinite perfect crystals, from plane-wave PAW DFT in our DFT code, in r²SCAN, PBEsol and LAK (the meta-GGA of Lebeda, Aschebrock and Kümmel), all on one structure. The junction's potential comes from a slab of 128 atoms, with about 15 Å or more of each crystal, k-points that span 38 Å or more, a Gaussian smearing of 0.1 eV and no search for lower electronic states. The program then solved that slab again with Fermi–Dirac occupations at 300 K, on k-points that it chose for an error of 1% in the resistance (204 inequivalent ones in r²SCAN, where the table of runs counts the first run's). Each crystal's potential comes from a bulk run of its own. The plane waves fade out smoothly around 450 eV in r²SCAN, 360 eV in PBEsol and 570 eV in LAK. The conductance per area, G, is averaged over the electrons' energies at 300 K, with the atoms at rest, and is summed over 1,151 inequivalent k-points in r²SCAN, which the program refined. With G₁ and G₂ the perfect crystals' ballistic conductances, the specific resistance is 1/G − (1/G₁ + 1/G₂)/2, a formula that takes the arriving electrons' directions to be randomised. 1 fΩ m² is 10⁻¹⁵ Ω m².", "structure_found_by": "The clean boundary is flat, ordered and at 0 K. 12,279 trials on interatomic potentials, ranked by the learned potential PET-MAD, proposed its forms. r²SCAN relaxed the best in a periodic bicrystal, whose boundaries are about 11 Å apart, and this is the lowest that ended soundly, or the simplest that ties with it. It was then set between two perfect crystals at r²SCAN's lattice, which were held at the offset of that bicrystal's grains, and r²SCAN relaxed the 24 Å between them again, in a slab with about 7 Å or more of each.", "tests": "On 15 ordered grain boundaries in 11 conductors, 25 Å of each crystal in the slab changed the resistance by at most 0.5%. Relaxing a region about 10 Å thicker around each of those boundaries changed its resistance by at most 2%. As a second code, SIESTA with TBtrans repeated 200 of our smaller ordered boundaries in PBEsol, on the same structures and by the same formula. Of those, 95 had a guest, and 183 were drawn at random. It gave no result on 2 more. Our DFT code's whole resistance differed from SIESTA's by a median 1.3%, and by at most 20%.", "lab_check": "This method missed its lab check. As a share of what measured polycrystals show for each boundary crossed, which is itself uncertain by up to twofold, the median resistance of clean coincidence boundaries was about 90% in Al, 20% in Cu and 20% in Ni. Against less certain measurements it was about 50% in Au and 80% in Mo. Aluminium's coherent twin resisted 9 times as much as in its one measurement, in each of two programs. Earlier studies by this method missed too, as real boundaries in bulk metals resisted more than the calculated ones.", "doubts": ["Some of these results are doubtful; see the notes after them."], "results": {"r²SCAN": {"specific_resistance_fOhm_m2": 0.118, "conductance_per_fOhm_m2": 0.9992, "perfect_crystal's_ballistic_conductance_per_fOhm_m2": 1.13, "percent_of_channels_reflected": 11.8, "program's_estimate_of_the_k_sum's_error_in_the_conductance_percent": 0.2}, "PBEsol": {"specific_resistance_fOhm_m2": 0.118, "conductance_per_fOhm_m2": 1.001, "perfect_crystal's_ballistic_conductance_per_fOhm_m2": 1.14, "percent_of_channels_reflected": 11.8, "program's_estimate_of_the_k_sum's_error_in_the_conductance_percent": 0.2}, "LAK": {"specific_resistance_fOhm_m2": 0.122, "conductance_per_fOhm_m2": 0.9927, "perfect_crystal's_ballistic_conductance_per_fOhm_m2": 1.13, "percent_of_channels_reflected": 12.2, "program's_estimate_of_the_k_sum's_error_in_the_conductance_percent": 0.2}}, "range_across_methods_as_percent_of_their_mean": 3.8, "resistivity_that_one_such_boundary_across_a_line_every_10_nm_would_add_uOhm_cm": {"r²SCAN": 1.18, "PBEsol": 1.18, "LAK": 1.22}, "the_boundary": {"about": "In r²SCAN, for the clean boundary in the periodic bicrystal. A bond joins atoms within 3.05 Å. An atom is disturbed if its neighbours lie, as a root mean square, over a tenth of the shortest bond from their places in either grain. The grains are distorted even in their middles, so the bicrystal's two boundaries interact. ", "lattice_constants_A": [3.576, 3.576, 3.576], "energy_J_m2": 0.664, "excess_volume_A3_per_A2": 0.12, "repeat's_area_A2": 27.1, "the_boundary's_plane_is": "a glide plane", "disturbed_atoms_per_nm2": 51.6, "net_bonds_missing_per_nm2": 7.4, "shortest_distances_A": {"bicrystal": {"Cu–Cu": 2.41}, "bulk": {"Cu–Cu": 2.53}}}, "its_electrons": {"method": "r²SCAN", "percent_reflected_at_0.15_eV_below_the_Fermi_level_at_it_and_0.15_eV_above": [11, 12, 13], "least_and_most_Bader_charge_e": {"between_the_crystals": {"Cu": [-0.02, 0.05]}, "in_the_lower_crystal": {"Cu": 0.0}}}, "structure": {"repeat_in_the_plane_A": [[2.5284, 0.0, 0.0], [0.0, 10.727, 0.0]], "lower_crystal": {"fills_the_heights_below_A": -0.362, "vectors_A": [[-2.5284, 0.0, 0.0], [0.0, -10.727, 0.0], [1.2642, -4.1716, 0.4214]], "atoms_A": [["Cu", 1.896, 8.045, 5.748]]}, "atoms_between_A": [["Cu", 1.896, 2.095, -0.151], ["Cu", 0.632, 8.64, 0.261], ["Cu", 1.896, 4.479, 0.704], ["Cu", 0.632, 0.305, 1.098], ["Cu", 1.896, 6.856, 1.533], ["Cu", 0.632, 2.697, 1.959], ["Cu", 1.896, 9.235, 2.35], ["Cu", 0.632, 5.085, 2.825], ["Cu", 1.896, 0.897, 3.188], ["Cu", 0.632, 7.458, 3.645], ["Cu", 1.896, 3.304, 4.071], ["Cu", 0.632, 9.821, 4.438], ["Cu", 1.896, 5.708, 4.955], ["Cu", 0.632, 1.489, 5.265], ["Cu", 1.896, 8.047, 5.78], ["Cu", 0.632, 3.941, 6.166], ["Cu", 1.896, 10.4, 6.507], ["Cu", 0.632, 6.312, 7.139], ["Cu", 1.896, 2.132, 7.3], ["Cu", 0.632, 8.621, 7.929], ["Cu", 1.896, 4.518, 8.294], ["Cu", 0.632, 0.351, 8.503], ["Cu", 0.632, 2.626, 9.376], ["Cu", 1.896, 6.874, 9.451], ["Cu", 1.896, 9.5, 9.916], ["Cu", 0.632, 4.791, 10.451], ["Cu", 0.632, 0.724, 10.921], ["Cu", 0.632, 8.105, 11.44], ["Cu", 1.896, 2.741, 11.552], ["Cu", 1.896, 6.087, 12.071], ["Cu", 1.896, 10.154, 12.541], ["Cu", 0.632, 4.137, 13.076], ["Cu", 0.632, 1.51, 13.541], ["Cu", 1.896, 7.99, 13.616], ["Cu", 1.896, 5.714, 14.489], ["Cu", 0.632, 9.881, 14.699], ["Cu", 1.896, 3.257, 15.063], ["Cu", 0.632, 7.495, 15.692], ["Cu", 1.896, 0.949, 15.854], ["Cu", 0.632, 5.037, 16.485], ["Cu", 1.896, 9.304, 16.827], ["Cu", 0.632, 2.684, 17.213], ["Cu", 1.896, 6.853, 17.727], ["Cu", 0.632, 0.345, 18.038], ["Cu", 1.896, 4.457, 18.554], ["Cu", 0.632, 8.668, 18.921], ["Cu", 1.896, 2.095, 19.347], ["Cu", 0.632, 6.261, 19.804], ["Cu", 1.896, 10.449, 20.168], ["Cu", 0.632, 3.872, 20.642], ["Cu", 1.896, 8.061, 21.033], ["Cu", 0.632, 1.493, 21.459], ["Cu", 1.896, 5.668, 21.894], ["Cu", 0.632, 9.842, 22.288], ["Cu", 1.896, 3.276, 22.731], ["Cu", 0.632, 7.459, 23.143]], "upper_crystal": {"fills_the_heights_above_A": 23.354, "vectors_A": [[2.5284, 0.0, 0.0], [0.0, 10.727, 0.0], [-1.2642, 4.1716, 0.4214]], "atoms_A": [["Cu", 0.632, 2.682, 17.244]]}}, "notes_on_the_results": {"doubts": ["Few or none of the search's random starts led straight to this form, so a lower one may well exist."]}, "run_times": ["r²SCAN relaxation between two leads, in our DFT code (90 atoms): 10 s on one H200.", "r²SCAN transmission in our DFT code (128 atoms): 183 s on one H200.", "PBEsol transmission in our DFT code (128 atoms): 142 s on one H200.", "LAK transmission in our DFT code (128 atoms): 251 s on one H200."]}